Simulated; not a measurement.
{"film": "amorphous GeS₂", "gas": "Xe", "method": "Plane-wave PAW DFT in VASP 6.6.1, at Γ, in fixed periodic cells with one neutral molecule or atom of the gas. The learned potential PET-MAD-S 1.6, with D3, proposed the sites and paths, and chose the optimiser's steps. Any structure here was then relaxed on r²SCAN+rVV10's own forces, with a cutoff of 400 eV and VASP's standard PAW datasets for most non-metals. Those settings also gave the vibrations, and leave multiple bonds such as N₂'s about 1% too long. Energies are single points at those structures, with more accurate datasets and a cutoff of 600 eV, in r²SCAN+rVV10, rev-vdW-DF2, PBE0-D3(BJ) and r²SCAN. The last lacks long-range dispersion, and any of them may prefer another site or path than the first's. Spin is assumed to be absent. Energies have no zero-point or thermal term, unless they say so.", "cells": "The film is modelled by 6 periodic cells, with no surface, which were chosen from 10 for a low energy and a wide gap. First a learned NEP potential quenched them from the melt at a median of about 0.5 K/ps under 0.3 GPa, and the learned PET-MAD-S 1.6 annealed those. r²SCAN, in an earlier build of our DFT code, then aged each by keeping whichever of over 100 local disturbances lowered it, and r²SCAN+rVV10 relaxed it to zero stress. This case tried 5 of them, with their atoms relaxed again in VASP.", "check_against_measurements": "This case has no verdict of its own. r²SCAN+rVV10's medians, with zero-point energy, were compared with measurements by marks that were set beforehand. For He, Ne, H₂, O₂, Ar and N₂ in plain, melt-quenched amorphous SiO₂ they're 0.07 eV from silica glass's heats of solution on average, and five bind too strongly. That passes the mark of 0.1 eV, but is 64% of their mean size, so it shows little more than that they're small. SiO₂ of ordinary density that was built by bond switching does the same.", "known_errors": "These are in r²SCAN+rVV10, with percentages of the values' mean size. A case's cells scatter by 0.12 eV (33%) on average, as a standard deviation, so a median of five is itself rough. In cells of 22 films, nearly all of light elements, eight k-points, relaxing at the final settings, or single points in a second code (our DFT code) each moved the value by at most 0.006 eV (under 2%) on average, as did eight copies of the cell with one molecule, in the learned potential. A harder search from another seed found a site more than 0.05 eV lower in 1 of 30 cells, by 0.38 eV (57% of that one).", "film_alone": {"atoms_in_a_cell": {"Ge": 34, "S": 68}, "density_g_per_cm3": 2.72, "median_gap_at_Γ_eV": {"r²SCAN+rVV10": 1.5, "rev-vdW-DF2": 1.31, "PBE0-D3(BJ)": 2.79, "r²SCAN": 1.51}}, "definitions": "A cell's energy of solution is that of moving one molecule or atom from the vacuum to the lowest site found in that cell, and is negative where it binds. The gas has to stay whole, with no new covalent bond, though it may bind to a metal's ion, and H₂O, NH₃, HF and H₂ to any cation. The potential relaxed it from dozens of starts in each cell, and r²SCAN+rVV10 from the lowest few of those. A real film also has rare sites that cells so small lack, which could hold the first of a gas more tightly. The gas's vibrations are harmonic, with the film held. One whose force constant is negative or under 0.05 eV/Å² is listed as soft, and is raised to that wherever it's used. The film's strain energy is that of its atoms as they stand, with the gas taken away, minus the relaxed film's. Two of the film's atoms count as bonded up to 0.33 Å beyond their covalent radii's sum, but not a metal to a metal, Si or Ge, nor two cations that only share an edge. A bond is listed as broken or made only if their distance also changes by more than 0.5 Å.", "cells_with_a_value": 5, "median_energy_of_solution_eV": {"r²SCAN+rVV10": -0.17, "rev-vdW-DF2": -0.15, "PBE0-D3(BJ)": -0.28, "r²SCAN": 0.19}, "methods_with_dispersion_agree": {"on_the_sign": true, "spread_eV": 0.13, "as_a_percent_of_r²SCAN+rVV10's": 76}, "r²SCAN+rVV10's_median_with_the_gas's_zero-point_energy_eV": -0.16, "by_cell": {"cell 1": {"energy_above_the_free_gas_eV": {"r²SCAN+rVV10": -0.13, "rev-vdW-DF2": -0.12, "PBE0-D3(BJ)": -0.18, "r²SCAN": 0.23}, "r²SCAN+rVV10": {"zero-point_energy_above_the_free_gas's_eV": 0.01, "gas's_wavenumbers_per_cm": [40, 50, 70], "nearest_contacts_Å": "Xe···Ge 3.43, Xe···S 3.54, Xe···S 3.60, Xe···S 3.68, Xe···S 3.78, Xe···S 3.81", "gas's_Bader_charge": 0.03, "from_its_centre_to_the_untouched_film's_nearest_atom_Å": 3.11, "film's_largest_move_Å": "S 0.36", "film's_strain_energy_eV": 0.11, "film's_bonds_changed": "none", "film's_atoms_within_4_Å_of_that_centre": "Ge -1.31 3.11 -0.65; S 0.58 -2.41 -2.52; S -2.07 -2.95 0.07; S 2.57 2.62 0.18; S 0.96 1.49 3.33; S 3.32 -1.24 1.39; Ge -0.22 -3.71 -0.89; S 0.12 -2.03 3.27; S -2.75 2.53 1.15"}}, "cell 2": {"energy_above_the_free_gas_eV": {"r²SCAN+rVV10": -0.17, "rev-vdW-DF2": -0.15, "PBE0-D3(BJ)": -0.28, "r²SCAN": 0.19}, "r²SCAN+rVV10": {"zero-point_energy_above_the_free_gas's_eV": 0.01, "gas's_wavenumbers_per_cm": [40, 40, 70], "nearest_contacts_Å": "Xe···S 3.51, Xe···S 3.54, Xe···S 3.60, Xe···S 3.60, Xe···S 3.69, Xe···S 3.89", "gas's_Bader_charge": 0.03, "from_its_centre_to_the_untouched_film's_nearest_atom_Å": 3.34, "film's_largest_move_Å": "S 0.24", "film's_strain_energy_eV": 0.07, "film's_bonds_changed": "none", "film's_atoms_within_4_Å_of_that_centre": "S 0.83 1.39 3.11; S 3.44 -0.83 -0.02; S -0.48 2.50 -2.55; S -2.95 -1.64 1.24; S -2.97 -0.82 -2.03; S -0.81 -3.68 -0.97; Ge -2.77 -2.62 -0.78"}}, "cell 3": {"energy_above_the_free_gas_eV": {"r²SCAN+rVV10": -0.01, "rev-vdW-DF2": 0.02, "PBE0-D3(BJ)": -0.16, "r²SCAN": 0.35}, "r²SCAN+rVV10": {"zero-point_energy_above_the_free_gas's_eV": 0.01, "gas's_wavenumbers_per_cm": [40, 50, 70], "nearest_contacts_Å": "Xe···S 3.55, Xe···S 3.60, Xe···S 3.64, Xe···S 3.71, Xe···S 3.77, Xe···S 3.80", "gas's_Bader_charge": 0.02, "from_its_centre_to_the_untouched_film's_nearest_atom_Å": 2.87, "film's_largest_move_Å": "S 0.82", "film's_strain_energy_eV": 0.23, "film's_bonds_changed": "none", "film's_atoms_within_4_Å_of_that_centre": "S 0.96 -2.98 -1.68; S 0.56 3.52 0.50; S 2.43 0.80 2.59; S -2.85 -0.11 2.36; S -0.14 -0.04 -3.76; S -0.35 -2.98 2.34; Ge -0.46 -2.16 -3.18; Ge 2.45 2.68 1.37; S -2.50 -1.95 -2.33"}}, "cell 4": {"energy_above_the_free_gas_eV": {"r²SCAN+rVV10": -0.38, "rev-vdW-DF2": -0.39, "PBE0-D3(BJ)": -0.45, "r²SCAN": -0.07}, "r²SCAN+rVV10": {"zero-point_energy_above_the_free_gas's_eV": 0.01, "gas's_wavenumbers_per_cm": [30, 30, 40], "nearest_contacts_Å": "Xe···S 3.88, Xe···S 3.89, Xe···S 3.91, Xe···S 3.92, Xe···S 4.04, Xe···S 4.06", "gas's_Bader_charge": 0.01, "from_its_centre_to_the_untouched_film's_nearest_atom_Å": 3.81, "film's_largest_move_Å": "S 0.10", "film's_strain_energy_eV": 0.01, "film's_bonds_changed": "none", "film's_atoms_within_4_Å_of_that_centre": "S -1.23 1.97 -3.11; S 3.15 -1.63 -1.60; S -0.04 -3.56 1.62; S 2.43 2.77 1.33"}}, "cell 5": {"energy_above_the_free_gas_eV": {"r²SCAN+rVV10": -0.43, "rev-vdW-DF2": -0.44, "PBE0-D3(BJ)": -0.48, "r²SCAN": -0.12}, "r²SCAN+rVV10": {"zero-point_energy_above_the_free_gas's_eV": 0.01, "gas's_wavenumbers_per_cm": [20, 30, 40], "nearest_contacts_Å": "Xe···S 3.74, Xe···S 3.97, Xe···S 4.00, Xe···S 4.04, Xe···S 4.08, Xe···S 4.09", "gas's_Bader_charge": 0.02, "from_its_centre_to_the_untouched_film's_nearest_atom_Å": 3.71, "film's_largest_move_Å": "S 0.08", "film's_strain_energy_eV": 0.0, "film's_bonds_changed": "none", "film's_atoms_within_4_Å_of_that_centre": "S -1.21 -0.83 -3.44; S -1.72 -2.32 2.72"}}}, "run_times": ["r²SCAN+rVV10 relaxation and vibrations of the free gas, in VASP (1 atoms): 48 s on 16 vCPUs (AMD EPYC).", "single points in r²SCAN+rVV10, then rev-vdW-DF2, then r²SCAN, then PBE0-D3(BJ), in VASP, 16 runs (1 to 103 atoms): 169 to 8,307 s each on 16 vCPUs (AMD EPYC, Intel Xeon).", "r²SCAN+rVV10 relaxation of the film alone, in VASP, 12 runs (102 atoms): 590 to 6,509 s each on 16 vCPUs (AMD EPYC, Intel Xeon).", "the search for sites and paths with the learned potential PET-MAD-S 1.6, 5 runs (103 atoms): 1,225 to 1,932 s each on 16 vCPUs (AMD EPYC, Intel Xeon).", "r²SCAN+rVV10 relaxation of the gas at a site, in VASP, 16 runs (103 atoms): 542 to 6,499 s each on 16 vCPUs (AMD EPYC, Intel Xeon).", "r²SCAN+rVV10 search for the saddle at a top, in VASP, 21 runs (103 atoms): 1,289 to 13,127 s each on 16 vCPUs (AMD EPYC, Intel Xeon).", "r²SCAN+rVV10 relaxations from both sides of the highest top, in VASP, 5 runs (103 atoms): 2,115 to 6,405 s each on 16 vCPUs (AMD EPYC, Intel Xeon).", "single points in r²SCAN+rVV10, in VASP, 10 runs (102 atoms): 584 to 1,517 s each on 16 vCPUs (AMD EPYC, Intel Xeon).", "r²SCAN+rVV10 vibrations of the gas in the held film, in VASP, 10 runs (103 atoms): 1,002 to 2,396 s each on 16 vCPUs (AMD EPYC, Intel Xeon)."]}